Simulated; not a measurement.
{"formula": "MgMnTe2", "space_group": "R3m", "property": "band gap", "method": {"name": "HSE06, without phonons or spin–orbit coupling, but for the values that name the coupling", "program": "dft", "known_error": "In our tests on eight chalcogenides of divalent manganese, HSE06 missed the measured gap by 0.3 eV on average, and was about 1 eV too narrow in the one oxide."}, "notes": ["Whether the gap is direct is judged in the zone of the magnetic cell, which is twice as large as the crystal's primitive cell and folds its bands.", "Excitations within a partly filled d shell can absorb light far below this gap.", "That is with the moments along c, and is only an estimate, since a magnet's band edges may be other states in the two methods.", "The remaining notes are on the crystal's structure and ground state.", "A non-collinear magnetic order, of which none was calculated, may be lower.", "r²SCAN+rVV10 can choose the wrong magnetic order, or give one to a crystal that really has none."], "caution": "The crystal's structure or ground state is in some doubt; see the notes after the results.", "structure": {"cell": {"a": 4.499, "c": 22.043}, "sites": [["Mg", "3a", 0, 0, 0], ["Mn", "3a", 0, 0, 0.4995], ["Te", "3a", 0, 0, 0.1267], ["Te", "3a", 0, 0, 0.6231]], "relaxed_in": "r²SCAN+rVV10", "starting_structure": "a calculated one from the Alexandria database"}, "values": {"band_gap_eV": 3.01, "gap_type": "indirect", "least_direct_gap_eV": 3.21, "band_gap_with_spin_orbit_eV": 2.89}, "ground_state": {"method": "r²SCAN+rVV10", "program": "dft", "energy_above_hull_meV_per_atom": 23, "band_gap_eV": 2.17, "band_gap_with_spin_orbit_eV": 2.04, "magnetic_order": "antiferromagnetic"}, "notes_on_the_results": {"notes": ["The gap with spin–orbit coupling is HSE06's, less the 0.12 eV that the coupling takes from the gap in r²SCAN+rVV10 on this structure.", "The remaining notes are on the crystal's structure and ground state.", "In its magnetic order, a distortion strains the crystal by up to 0.4%, which is averaged out in the structure that is given."]}, "run_times": {"this_property": ["HSE06 single point with band energies (8 atoms, 36 k-points, bands at 7 k-points, spin-polarised): 59 s on 16 vCPUs (AMD EPYC)."]}}